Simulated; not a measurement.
{"formula": "La3CoSiS7", "space_group": "P6_3", "property": "orbital make-up of the electronic states", "method": {"name": "r²SCAN, with Löwdin's projections of the states", "program": "our DFT code", "known_error": "In our tests on 61 crystals, our DFT code and VASP agreed within 0.05 eV on a centre and 1 point on a share nine times in ten, but another choice of orbitals often changes a share by 10 to 60% of itself, and typically moves a centre by 0.1 eV, or by 0.3 for an early metal's d and 0.7 for a metal's p."}, "notes": ["Our DFT code projects the states on free atoms' orbitals, made orthogonal by Löwdin's method, and our own script averages over energy, so counts and shares are approximate.", "A shell's centre is the mean energy of the middle 80% of its filled states, over all its element's atoms, and its marks are the means around their 10% and 90% points. Its count includes its share of the bonds, so a formally empty shell has one too.", "Energies are from the valence-band top, and states are counted down to −12 eV, or −17 for La 5d, Si 3p and S 3p. A shell may have gaps between its marks, so its centre is a mean and needn't be a level. Weight in a distant band can pull a mark far out, and the centre too.", "The shares of the highest filled and the lowest empty state are means over any states that are degenerate with them. Those within 0.3 eV can differ, since a flatter band nearby can outweigh that state.", "The rest of the states lies in shells that aren't named, such as most elements' outer s, or in no orbital, as between the atoms. Most metals' empty p shells aren't projected on, so their neighbours' counts and shares take in part of that weight.", "The d shell of La is wide enough to take in part of the neighbours' states, so its weight in the filled states can be too high.", "The f shell of La is empty in the free atom, so its count is mixed in from other states, and its weight in the filled states depends much on the projection.", "r²SCAN puts the empty f levels of La too low, so their share of the lowest empty states can be too high.", "The remaining notes are on the crystal's structure and ground state.", "r²SCAN can choose the wrong magnetic order, or give one to a crystal that really has none."], "caution": "The crystal's structure or ground state is in some doubt; see the notes after the results.", "structure": {"cell": {"a": 10.337, "c": 5.759}, "sites": [["La", "6c", 0.1236, 0.3555, 0], ["Co", "2a", 0, 0, 0.2572], ["Si", "2b", "1/3", "2/3", 0.584], ["S", "2b", "1/3", "2/3", 0.2205], ["S", "6c", 0.0816, 0.2361, 0.4836], ["S", "6c", 0.1152, 0.5898, 0.7216]], "relaxed_in": "r²SCAN", "starting_structure": "a calculated one from the Materials Project"}, "values": {"filled_shells": {"La 5d": {"electrons_per_atom": 1.7, "centre_eV": null, "lower_mark_eV": null, "upper_mark_eV": -2.3}, "La 4f": {"electrons_per_atom": 0.2, "centre_eV": -2.86, "lower_mark_eV": -4.7, "upper_mark_eV": -0.9}, "Co 3d": {"electrons_per_atom": 7.8, "centre_eV": -1.44, "lower_mark_eV": -3.9, "upper_mark_eV": -0.3}, "Si 3p": {"electrons_per_atom": 2.1, "centre_eV": null, "lower_mark_eV": null, "upper_mark_eV": -4.6}, "S 3p": {"electrons_per_atom": 4.7, "centre_eV": -3.82, "lower_mark_eV": -5.9, "upper_mark_eV": -2.3}}, "shares_within_0.3_eV_of_the_valence_band_top_percent": {"Co 3d": 89, "S 3p": 6, "La 5d": 2, "La 4f": 1, "the rest": 2}, "shares_within_0.3_eV_of_the_conduction_band_bottom_percent": {"La 5d": 70, "La 4f": 14, "S 3p": 4, "Si 3p": 2, "Co 3d": 1, "the rest": 10}, "shares_of_the_highest_filled_state_percent": {"Co 3d": 91, "S 3p": 6, "La 5d": 1, "the rest": 2}, "shares_of_the_lowest_empty_state_percent": {"La 5d": 74, "La 4f": 10, "Si 3p": 3, "S 3p": 2, "the rest": 10}}, "ground_state": {"method": "r²SCAN", "program": "our DFT code", "energy_above_hull_meV_per_atom": 9, "magnetic_order": "antiferromagnetic"}, "notes_on_the_results": {"notes": ["Part of La 5d lies far down, among the s bands, which pull its lower mark down to −12.9 eV, and can pull its centre too, which comes out at −4.94 eV, so neither is given as a value.", "Part of Si 3p lies far down, among the s bands, which pull its lower mark down to −13.9 eV, and can pull its centre too, which comes out at −8.30 eV, so neither is given as a value.", "The remaining notes are on the crystal's structure and ground state.", "Without a U, the gap in r²SCAN of a compound with moments on an open d shell can be several times too narrow."]}, "run_times": {"this_property": ["Our DFT code, r²SCAN single point with density of states (24 atoms, 80 k-points, 490-point k-mesh for the density of states, spin-polarised): 4.2 min on 16 vCPUs (AMD EPYC)."]}}